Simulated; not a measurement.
{"formula": "BaSr3Ir", "space_group": "P2_1", "property": "surface energy and work function", "of": {"face": "(1 0 1)", "terminations": ["half a plane of Sr, with Sr at 0.50 Å beneath it as cut", "half a plane of Sr, with Sr at 0.97 Å and Sr at 1.54 Å beneath it as cut"]}, "method": {"name": "r²SCAN+rVV10 on a slab", "program": "dft", "known_error": "In our r²SCAN tests, work functions were 0.2 eV too low on average and up to 0.7 (37 faces of 16 crystals), and five elements' mean surface energies within 21% of measurement; compounds' are untested."}, "notes": ["The surface stress is rough: in our test on one face of a metal, it went from 0.8 to 1.9 N/m with the mesh and the thickness.", "Layers, chains or molecules can stay where the learned potential left them, with forces under the limit, so the outer atoms' moves are unsure.", "The cut leaves half of one plane on each side, and a face that ends in a whole plane can have very different values.", "The cut breaks 2.5 Sr–Ir (2.99 Å) bonds per nm², for the two new faces together.", "The slab's two sides differ, so its energy and stress are their means, and any pair of numbers is in the order of the terminations.", "The slab is bare and stoichiometric. A learned potential (PET-OMat) chose its cut and starting positions, from which r²SCAN+rVV10 relaxed it, with its middle held. A reconstruction may have been missed, and no other thickness was tried.", "The values leave out spin–orbit coupling."], "caution": "Some of these results are doubtful; see the notes after them.", "values": {"mean_surface_energy_J_per_m2": 0.52, "work_function_eV": [2.58, 2.57], "mean_tensile_surface_stress_averaged_over_directions_N_per_m": 0.1, "outer_atoms_move_out_from_slab_middle_A": [{"Sr": -0.12}, {"Sr": 0.01}]}, "structure": {"cell": {"a": 7.368, "b": 7.115, "c": 8.672, "beta": 89.86}, "sites": [["Ba", "2a", 0.0835, 0, 0.3619], ["Sr", "2a", 0.0694, 0.0185, 0.8865], ["Sr", "2a", 0.4243, 0.5517, 0.3593], ["Sr", "2a", 0.43, 0.5371, 0.8878], ["Ir", "2a", 0.2448, 0.7829, 0.1293]], "relaxed_in": "r²SCAN+rVV10", "starting_structure": "a calculated one from the Open Quantum Materials Database", "slab": {"atoms": 60, "thickness_A": 16.9, "surface_cell": {"a": 11.37, "b": 14.23, "gamma": 90.0}}}, "ground_state": {"method": "r²SCAN+rVV10", "program": "dft", "energy_above_hull_meV_per_atom": 16, "magnetic_order": "none"}, "notes_on_the_results": {"notes": ["Relaxing forms new Sr–Ir bonds of 3.05 Å in place of severed ones.", "It moves Ba atoms by up to 1.6 Å, so the values are of a face that has rearranged, and may no longer end as it was cut.", "Another cut of this face gives 0.48 J/m², as the mean of its two sides."]}, "run_times": {"this_property": ["The learned potential PET-OMat, first guess at the structure, which DFT may not use (10 atoms): 9 s on 4 vCPUs (Intel Xeon).", "The learned potential PET-OMat, screening and relaxations of candidate slabs, 3 runs (at most 112 atoms): from 48 s (1 face) to 4.3 min (14 faces) on 16 vCPUs, summing to 6.3 min.", "r²SCAN+rVV10 relaxation in a fixed cell, 5 runs (cell with vacuum): from 28 s (20 atoms, 30 k-points, 4 steps) to 19 min (60 atoms, 12 k-points, 11 steps) on 16 vCPUs, summing to 30 min.", "r²SCAN+rVV10 single point, 9 runs: from 49 s (10 atoms, 480 k-points) to 5.9 min (60 atoms, 20 k-points, cell with vacuum) on 16 vCPUs (Intel Xeon), summing to 18 min.", "Together these used 15 vCPU-hours.", "These runs were for 5 cuts of its faces together."]}}